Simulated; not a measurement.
{"formula": "Y2Al3", "space_group": "Cmce", "property": "plasma frequency and Fermi velocity", "method": {"name": "r²SCAN", "program": "The DFT code and BoltzTraP2 26.3.1", "known_error": "In our tests on 28 metals, its plasma frequencies missed the measured ones by 13% in the median and were mostly too high, most of all in the magnets Fe and FeSn, at 1.7 and 2.6 times the measured."}, "notes": ["BoltzTraP2 interpolated the bands from 1141 irreducible k-points. The sums over the Fermi surface are at 300 K, without spin–orbit coupling. The plasma frequency is Drude's, unscreened. All electrons are taken to have one mean free path λ, which isn't calculated. Correlations that make electrons heavier are left out."], "caution": "The crystal's structure or ground state is in some doubt; see the notes after the results.", "values": {"plasma_frequency_eV": 3.64, "rms_fermi_velocity_1e5_m_per_s": 4.08, "resistivity_times_mean_free_path_1e-16_ohm_m2": 16.4, "lowest_plasma_frequency_eV": 2.26, "highest_plasma_frequency_eV": 4.95, "resistivity_times_mean_free_path_along_best_axis_1e-16_ohm_m2": 9.74, "resistivity_times_mean_free_path_along_worst_axis_1e-16_ohm_m2": 33.2}, "structure": {"cell": {"a": 5.61, "b": 10.265, "c": 7.901}, "sites": [["Y", "8f", 0, 0.1564, 0.402], ["Al", "4a", 0, 0, 0], ["Al", "8e", 0.25, 0.3992, 0.25]], "relaxed_in": "r²SCAN", "starting_structure": "a calculated one from the Alexandria database"}, "ground_state": {"method": "r²SCAN", "program": "dft", "energy_above_hull_meV_per_atom": 59, "magnetic_order": "none"}, "notes_on_the_results": {"notes": ["The plasma frequency is 4.95 eV along a, 3.19 along c and 2.26 along b, with a root mean square of 3.64. On their own k-mesh, these sums have 0.69 states per eV and atom at the Fermi level.", "The resistivity times λ is 9.74 × 10⁻¹⁶ Ω m² along a, 19.8 along c and 33.2 along b, with a harmonic mean of 16.4.", "The remaining notes are on the crystal's structure and ground state.", "Another structure of this formula, one from Alexandria in space group Fdd2, lies 14 meV per atom below the crystal."]}, "run_times": {"this_property": ["r²SCAN single point with band energies, 7 runs (10 atoms, 245 k-points): from 6 s (bands at 172 k-points) to 21 s (bands at 320 k-points) on 16 vCPUs, summing to 82 s.", "BoltzTraP2, band interpolation and Boltzmann transport, 4 runs (10 atoms, 6 bands): from 3 s (75 irreducible k-points) to 8 s (1,141 irreducible k-points) on 4 vCPUs (Intel Xeon), summing to 18 s.", "Together these used 23 vCPU-minutes."]}}